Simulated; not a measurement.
{"formula": "Li4P2S6", "space_group": "P-3m1", "property": "point defect", "of": {"defect": "P vacancy", "site": ["P", "2d", "1/3", "2/3", 0.8239]}, "method": {"name": "HSE06 supercell at one k-point, with the atoms held where r²SCAN left them after a search in PBEsol, and corrected for its size", "program": "VASP 6.6.1, with our DFT code for the band gap and the permittivities, and pydefect 0.10.1 for the correction"}, "notes": ["The remaining notes are on the crystal's structure and ground state.", "The gap in r²SCAN is typically 20 to 30% too narrow, by our tests."], "caution": "Some of these results are doubtful; see the notes after them.", "values": {"host_band_gap_eV": 3.72, "stable_charges": [1, -1], "further_charges_may_be_stable": true, "transition_levels": [{"charges": "+1/-1", "above_valence_band_eV": 2.2, "below_conduction_band_eV": 1.52}]}, "structure": {"cell": {"a": 10.541, "c": 6.608}, "sites": [["Li", "6g", 0.3331, 0, 0], ["Li", "6h", 0.3335, 0, 0.5], ["P", "2c", 0, 0, 0.3302], ["P", "2d", "1/3", "2/3", 0.1654], ["P", "2d", "1/3", "2/3", 0.8239], ["S", "6i", 0.1082, 0.8918, 0.7412], ["S", "6i", 0.2253, 0.7747, 0.2392], ["S", "6i", 0.4416, 0.5584, 0.7534]], "relaxed_in": "r²SCAN", "starting_structure": "a calculated one from the Materials Cloud three-dimensional crystals database, as copied in the data set Massive Atomic Diversity"}, "ground_state": {"method": "r²SCAN", "program": "our DFT code", "energy_above_hull_meV_per_atom": 0, "magnetic_order": "none"}, "notes_on_the_results": {"notes": ["Charges from +3 to −1 were calculated, in a supercell of 72 atoms whose images lie 10.5 Å apart. There, at one mean-value k-point, away from Γ, VASP relaxed 20 defect structures with PBEsol, and then, with r²SCAN, the best at each charge that the defect held. A relaxation stops, often at its first step in the second functional, once it is predicted to gain under 4 meV more in the first or 8 meV in the second, and that gain is counted. One that runs out of steps may have up to 50 meV left. The size correction (after Kumagai and Oba) uses a static permittivity of 9.2 to 11.3 by axis. Of three sites it is on the one that is lowest at a charge of +1, by 0.00 and 0.02 eV in PBEsol. Its other charges were started only there, and on another site its levels may differ.", "VASP then ran HSE06 on four of the defect's structures and on the perfect cell, with the atoms held. Those are the states that were stable in r²SCAN or might become so, and the hybrid hasn't tested any other charge. The valence-band top is the perfect cell's highest level, moved by r²SCAN's step from its k-point to the true top, and the gap of 3.7 eV is HSE06's by our DFT code.", "As the Fermi level rises through the gap, the defect's charge seems to go from +1 to −1. (+1/−1) lies 2.20 eV above the valence-band top and 1.52 eV below the conduction-band bottom. It takes more than one electron at once (negative U), and there the charge 0 lies 0.15 eV higher.", "Counting from the valence-band top, the study from r²SCAN's energies, in the same gap, has (+1/−1) at 2.21 eV.", "At a charge of +1, one S atom nearby moves 2.0 Å, into the empty site, and then has 2 S at 2.04 Å and 1 P at 2.31 Å. At a charge of −1, one S atom nearby moves 2.0 Å, into the empty site, and then has 2 S at 2.07 Å.", "At a charge of +1 it has in effect become S on P's site beside a vacancy of S. No barrier to that change was calculated, so a plain vacancy may persist, with other levels. Only the nearest neighbours are listed, so longer bonds may be left out.", "The study in r²SCAN has these doubts, which the hybrid hasn't tested. A separate search, for the crystal's doping limits, found this defect lower, with a formation energy at the valence-band top of 10.43 eV at a charge of −3, 13.83 eV at −4 and 17.56 eV at −5, though perhaps on another site. So a stable charge or a level may be missing or wrong here.", "HSE06 often makes so wide a gap too narrow, by a few tenths of an eV or, in the widest, by over 2 eV, so levels may lie further from one edge or both than is given, and one just inside the true gap may be missed.", "The remaining notes are on the crystal's structure and ground state.", "Learned potentials relaxed some other structures of this formula and put them higher, and DFT didn't calculate them, so one may still be lower."], "on_the_method": {"known_error": "This sort of defect wasn't checked systematically, but donors' levels deeper than 0.1 eV were 0.3 eV from measured ones on average, and anion vacancies' 0.5 eV."}}, "run_times": {"this_property": ["Our DFT code, r²SCAN single point (36 atoms, 18 k-points): 13 s on 4 vCPUs (Intel Xeon).", "Our DFT code, HSE06 single point with band energies (36 atoms, 9 k-points, bands at 2 k-points): 2.0 min on 16 vCPUs (Intel Xeon).", "Our DFT code, r²SCAN single point with band energies (36 atoms, 36 k-points, bands at 4 k-points): 13 s on 16 vCPUs (AMD EPYC).", "Our DFT code, r²SCAN DFPT Γ-point phonons, permittivity and Born charges with their ground state (36 atoms, 18 k-points, further k-points of its own for the field's response): 63 s on 16 vCPUs (Intel Xeon).", "pydefect, finite-size charge corrections, 24 runs: 2 to 3 s each on 4 vCPUs, summing to 55 s.", "Its runs, timed or not, include those on the perfect crystal, and the semilocal search for the defect's structures."]}}